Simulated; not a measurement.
{"material": "amorphous SiO₂/largely crystalline HfO₂ with an oxide layer of 75% V and 25% Ca", "family": "dipole layers between amorphous silica and largely crystalline hafnia", "design": {"dopant": "Ca", "codopant": "V", "share": 75}, "added_cations_1e14_per_cm2": {"Ca": 1.81, "V": 5.44}, "method": "Learned potentials made this structure. NEP89 quenched the two films, and PET-MAD relaxed them, and then, with every mass set to 25 u, melted the middle of the stack at 5000 K, held it at 3200 K for 4.5 ps, cooled it to 1400 K in 9 ps and then to 100 K, and relaxed it. r²SCAN at 500 eV (PAW, Γ point, dipole correction) then relaxed it for up to 12 steps, towards 0.12 eV/Å. Atoms tagged 0 stayed where the potentials put them, and those tagged 2 moved as one body. The undoped stacks' and crystalline oxides' values were calculated beforehand in the DFT code, with the same PAW files. A threshold shift is the vacuum step of a blank, which is the same stack with a layer of HfO₂, less this stack's.", "check_against_measurements": "This method missed its check: for six elements, differences between mean shifts were 0.32 V off, where 0.25 was allowed and predicting no change gives 0.44. That supports a large change's direction, and not its size. The other quantities are unchecked. No measured shift was compared for Ca. No measured shift was compared for V.", "limits": "There is no silicon channel, gate metal or fixed charge, and the layer was put at the interface by hand. The potentials have no explicit long-range electrostatics. PET-MAD's energies favour large dipoles more than r²SCAN's do, so it probably exaggerates differences between layers. The slab's free faces can set its gap. The melt's height is fixed by an assumed volume for each oxide, which the added thickness mostly repeats.", "note": "This is one small glass. Its step scatters from glass to glass by 0.6 to 1.2 V, depending on the layer, so only the mean of many is a prediction. A state's shares are as the DFT code divides it among the atoms, and another division would give other shares.", "zero_of_the_shifts": "The blank only adds HfO₂ to HfO₂, which should shift nothing, yet its vacuum step lies 0.26 ± 0.05 V from that of the stack with no layer, for an unknown cause. So the zero of these shifts is unsure by about that much, and those from the blank were mostly more negative than the measured ones.", "threshold_shift_of_all_cells_V": {"mean": -0.392, "standard_error": 0.072, "cells": 125, "mean_from_the_stack_with_no_layer": -0.116}, "r2SCAN": {"vacuum_step_hafnia_less_silica_eV": -1.985, "slab_gap_eV": 1.898, "highest_filled_state_shares": {"O": 0.94, "Si": 0.04, "Hf": 0.0, "Ca": 0.02, "V": 0.0}, "lowest_empty_state_shares": {"O": 0.24, "Si": 0.02, "Hf": 0.0, "Ca": 0.0, "V": 0.74}, "threshold_shift_V": 0.485, "largest_force_left_eV_per_angstrom": 0.07, "dopants": {"Ca": {"effective_coordination_number": 4.88, "oxygen_bond_angstrom": 2.368, "share_of_its_oxygens_on_Si": 0.18, "share_of_its_oxygens_on_Hf": 0.45}, "V": {"effective_coordination_number": 3.67, "oxygen_bond_angstrom": 1.71, "share_of_its_oxygens_on_Si": 0.18, "share_of_its_oxygens_on_Hf": 0.55}}, "Si_O_Si_bridges": 45, "oxygens_on_one_Si": 6, "O_O_bonds": 0}, "structure_from_the_learned_potentials": {"cell_angstrom": [10.5, 10.5, 30.0], "elements": "O Si O O O O Si O O O Si O O O Si O O Si O Si O Si O O O Si O Si Si O Si Si O O O O Si O O O O O Si O O O O O Si Si Si Si O O O O O O O O Si O O Si Si Si O O Si O Si O O Hf O Hf Hf Hf Hf O Hf O Hf Hf O O Hf O Hf O Hf O Hf O O Hf O O O Hf O Hf O O O O O O O O O O Hf O O O O O O O O O O O Hf Hf Hf O Hf O O Hf O O O O Hf O Hf O Hf O O O Ca O V O O O O O O O O O O Ca V O O O V V V O O V O", "tags": "0101000010011010010001010111010000100011110111101101010110111110100100111122112212211212121122221111122122211221212221111222122111121211122221211111111111111111111111111", "positions_angstrom": [[2.121, 7.28, 5.382], [6.58, 8.845, 10.048], [10.264, 1.556, 8.117], [5.97, 4.368, 13.079], [2.691, 8.242, 7.871], [8.355, 8.876, 6.936], [4.831, 10.38, 6.265], [0.05, 10.174, 6.156], [8.93, 0.842, 15.0], [6.27, 8.581, 8.504], [0.687, 0.964, 6.893], [2.262, 9.173, 11.553], [1.558, 2.565, 9.97], [10.127, 7.461, 5.753], [1.435, 7.8, 11.497], [0.096, 8.623, 8.168], [5.405, 4.219, 6.531], [5.526, 6.044, 10.286], [1.073, 3.748, 7.721], [0.381, 2.865, 8.876], [3.674, 9.359, 5.687], [9.196, 2.673, 11.135], [3.021, 3.514, 5.858], [8.075, 7.331, 12.858], [0.8, 4.905, 5.398], [6.751, 3.925, 11.737], [5.57, 6.915, 13.639], [4.881, 5.569, 13.019], [0.868, 6.426, 5.965], [6.829, 5.172, 10.708], [1.425, 3.586, 6.146], [3.498, 0.993, 8.488], [4.831, 1.484, 5.791], [4.603, 10.494, 7.858], [6.219, 10.365, 10.479], [6.742, 6.724, 6.774], [9.913, 8.779, 6.706], [4.023, 2.496, 8.09], [3.405, 0.537, 10.018], [1.949, 3.979, 12.185], [8.118, 8.627, 10.537], [8.288, 3.602, 12.085], [6.857, 8.356, 7.018], [4.422, 5.665, 11.433], [1.82, 6.631, 12.539], [9.662, 3.459, 9.774], [5.706, 7.622, 10.648], [1.055, 6.288, 7.584], [2.052, 5.192, 13.253], [7.021, 7.481, 14.078], [1.317, 7.613, 8.474], [8.857, 8.432, 11.958], [0.813, 2.128, 5.743], [10.376, 8.099, 11.745], [2.126, 0.716, 7.635], [2.335, 1.308, 12.203], [2.357, 7.048, 16.394], [6.137, 9.443, 6.022], [8.328, 1.359, 10.721], [1.53, 7.198, 9.996], [3.172, 0.045, 11.565], [10.464, 2.254, 12.017], [3.568, 5.234, 13.854], [5.452, 5.758, 7.145], [6.803, 1.147, 11.26], [3.242, 7.932, 6.353], [4.287, 6.706, 6.538], [4.441, 10.326, 12.466], [4.372, 2.923, 6.547], [5.309, 5.519, 8.751], [1.507, 2.538, 11.61], [8.82, 9.778, 12.904], [9.658, 2.376, 18.888], [7.997, 3.741, 19.042], [2.56, 3.303, 22.597], [4.31, 4.718, 23.083], [1.432, 5.233, 16.477], [9.565, 1.143, 20.564], [4.31, 9.965, 23.097], [6.064, 5.83, 22.803], [6.082, 6.181, 19.755], [9.559, 3.3, 22.601], [0.81, 4.715, 23.083], [2.436, 6.337, 20.342], [7.732, 2.308, 20.47], [2.56, 0.578, 22.801], [9.476, 6.299, 20.674], [4.309, 8.591, 24.568], [1.018, 9.237, 19.313], [7.806, 3.342, 24.556], [4.284, 9.48, 19.029], [0.798, 2.282, 20.783], [9.561, 2.049, 24.185], [2.559, 8.552, 22.613], [4.306, 3.346, 24.554], [0.811, 9.963, 23.097], [2.25, 1.354, 16.365], [4.354, 5.813, 20.768], [7.698, 10.473, 17.401], [0.78, 3.71, 19.274], [5.933, 4.554, 16.131], [7.812, 4.715, 23.087], [0.809, 6.15, 24.614], [5.856, 8.226, 19.244], [4.31, 0.906, 24.613], [6.057, 3.305, 22.599], [6.057, 8.553, 22.613], [0.82, 10.312, 21.037], [4.711, 2.087, 17.375], [0.81, 0.905, 24.615], [0.813, 3.344, 24.554], [0.832, 3.436, 17.205], [2.56, 7.296, 24.192], [4.36, 10.326, 20.984], [7.815, 6.149, 24.617], [9.56, 0.572, 22.806], [6.062, 0.578, 22.803], [0.886, 5.047, 21.022], [7.576, 5.713, 18.045], [1.956, 5.38, 18.7], [0.522, 7.488, 20.177], [9.561, 5.828, 22.799], [9.558, 8.549, 22.612], [4.31, 6.151, 24.612], [5.957, 1.391, 20.821], [7.808, 9.963, 23.099], [6.06, 2.053, 24.184], [8.599, 8.121, 17.616], [2.642, 1.396, 20.723], [7.681, 5.052, 20.833], [2.547, 0.141, 19.132], [2.561, 2.054, 24.183], [5.937, 4.113, 18.988], [2.559, 5.83, 22.798], [4.34, 2.399, 20.808], [2.568, 2.655, 18.985], [7.664, 9.291, 19.154], [7.81, 0.904, 24.618], [9.562, 7.296, 24.192], [0.81, 8.591, 24.568], [6.062, 7.298, 24.194], [6.251, 0.913, 15.508], [7.805, 8.59, 24.57], [2.868, 8.099, 19.453], [4.58, 10.067, 14.563], [1.144, 4.938, 14.551], [8.481, 6.63, 16.903], [3.976, 9.35, 17.0], [8.03, 7.515, 20.148], [10.039, 6.032, 16.658], [9.647, 4.954, 19.195], [3.317, 4.143, 16.672], [7.781, 10.321, 20.951], [7.49, 2.586, 17.346], [6.941, 1.04, 12.909], [1.016, 9.372, 17.252], [2.432, 9.24, 14.817], [10.298, 1.207, 16.871], [5.018, 4.563, 17.41], [4.892, 6.149, 17.983], [9.661, 10.188, 19.135], [6.827, 9.067, 14.469], [3.031, 2.458, 17.282], [2.414, 8.745, 16.362], [7.819, 0.092, 14.068], [6.057, 2.585, 11.067], [7.609, 6.736, 15.379], [6.545, 1.201, 17.139], [5.922, 0.418, 18.966]]}, "structure_after_r2SCAN": {"cell_angstrom": [10.5, 10.5, 30.0], "elements": "O Si O O O O Si O O O Si O O O Si O O Si O Si O Si O O O Si O Si Si O Si Si O O O O Si O O O O O Si O O O O O Si Si Si Si O O O O O O O O Si O O Si Si Si O O Si O Si O O Hf O Hf Hf Hf Hf O Hf O Hf Hf O O Hf O Hf O Hf O Hf O O Hf O O O Hf O Hf O O O O O O O O O O Hf O O O O O O O O O O O Hf Hf Hf O Hf O O Hf O O O O Hf O Hf O Hf O O O Ca O V O O O O O O O O O O Ca V O O O V V V O O V O", "tags": "0101000010011010010001010111010000100011110111101101010110111110100100111122112212211212121122221111122122211221212221111222122111121211122221211111111111111111111111111", "positions_angstrom": [[2.121, 7.28, 5.382], [6.483, 8.81, 10.063], [10.264, 1.556, 8.117], [5.905, 4.313, 13.061], [2.691, 8.242, 7.871], [8.355, 8.876, 6.936], [4.831, 10.38, 6.265], [0.05, 10.174, 6.156], [8.519, 0.681, 15.089], [6.27, 8.581, 8.504], [0.687, 0.964, 6.893], [1.932, 9.302, 11.536], [1.554, 2.553, 9.955], [10.127, 7.461, 5.753], [1.293, 7.825, 11.515], [0.096, 8.623, 8.168], [5.405, 4.219, 6.531], [5.47, 6.007, 10.288], [1.073, 3.748, 7.721], [0.381, 2.865, 8.876], [3.674, 9.359, 5.687], [9.16, 2.605, 11.116], [3.021, 3.514, 5.858], [7.883, 7.169, 12.865], [0.8, 4.905, 5.398], [6.719, 3.893, 11.727], [5.314, 6.829, 13.586], [4.729, 5.427, 12.965], [0.868, 6.426, 5.965], [6.792, 5.176, 10.743], [1.425, 3.586, 6.146], [3.498, 0.993, 8.488], [4.831, 1.484, 5.791], [4.603, 10.494, 7.858], [6.127, 10.333, 10.484], [6.742, 6.724, 6.774], [9.913, 8.779, 6.706], [4.023, 2.496, 8.09], [3.364, 0.51, 10.012], [1.715, 4.05, 12.096], [7.999, 8.554, 10.594], [8.252, 3.54, 12.07], [6.857, 8.356, 7.018], [4.338, 5.545, 11.372], [1.828, 6.694, 12.549], [9.642, 3.423, 9.781], [5.576, 7.592, 10.634], [1.055, 6.288, 7.584], [1.903, 5.207, 13.208], [6.793, 7.306, 14.047], [1.317, 7.613, 8.474], [8.7, 8.296, 12.02], [0.813, 2.128, 5.743], [10.214, 7.917, 11.823], [2.126, 0.716, 7.635], [2.387, 1.402, 12.201], [1.932, 6.795, 16.45], [6.137, 9.443, 6.022], [8.273, 1.298, 10.719], [1.471, 7.235, 10.016], [3.038, 0.034, 11.548], [10.431, 2.136, 11.97], [3.42, 5.055, 13.79], [5.452, 5.758, 7.145], [6.74, 1.117, 11.229], [3.242, 7.932, 6.353], [4.287, 6.706, 6.538], [4.244, 10.093, 12.453], [4.372, 2.923, 6.547], [5.309, 5.519, 8.751], [1.455, 2.546, 11.586], [8.615, 9.622, 12.993], [9.213, 2.025, 18.82], [7.53, 3.353, 18.986], [2.058, 2.835, 22.524], [3.808, 4.249, 23.01], [1.066, 4.953, 16.434], [9.073, 0.764, 20.495], [3.808, 9.496, 23.023], [5.562, 5.361, 22.729], [5.592, 5.798, 19.67], [9.057, 2.831, 22.528], [0.308, 4.246, 23.01], [1.936, 5.99, 20.298], [7.256, 1.896, 20.406], [2.058, 0.109, 22.727], [8.97, 5.901, 20.619], [3.807, 8.122, 24.495], [0.504, 8.852, 19.231], [7.304, 2.874, 24.482], [3.79, 9.11, 18.972], [0.312, 1.885, 20.715], [9.059, 1.58, 24.112], [2.057, 8.083, 22.54], [3.804, 2.877, 24.48], [0.309, 9.494, 23.023], [1.81, 0.993, 16.331], [3.863, 5.478, 20.686], [7.045, 9.965, 17.294], [0.321, 3.35, 19.208], [5.55, 4.173, 16.057], [7.31, 4.247, 23.013], [0.308, 5.681, 24.54], [5.35, 7.848, 19.153], [3.808, 0.438, 24.54], [5.555, 2.836, 22.526], [5.556, 8.084, 22.54], [0.307, 9.882, 20.969], [4.239, 1.828, 17.319], [0.309, 0.437, 24.541], [0.311, 2.875, 24.48], [0.486, 3.097, 17.127], [2.058, 6.828, 24.119], [3.856, 9.91, 20.928], [7.314, 5.68, 24.543], [9.058, 0.104, 22.732], [5.56, 0.109, 22.729], [0.402, 4.649, 20.958], [7.15, 5.324, 17.958], [1.497, 5.038, 18.649], [0.003, 7.102, 20.095], [9.059, 5.359, 22.725], [9.056, 8.08, 22.538], [3.808, 5.682, 24.539], [5.471, 0.979, 20.765], [7.307, 9.494, 23.025], [5.558, 1.585, 24.11], [8.261, 7.721, 17.649], [2.15, 0.996, 20.673], [7.206, 4.631, 20.774], [2.033, -0.236, 19.076], [2.059, 1.585, 24.109], [5.481, 3.743, 18.93], [2.057, 5.361, 22.724], [3.85, 1.988, 20.765], [2.107, 2.287, 18.938], [7.165, 8.882, 19.08], [7.308, 0.435, 24.545], [9.06, 6.827, 24.119], [0.308, 8.122, 24.495], [5.56, 6.83, 24.121], [5.755, 0.628, 15.406], [7.303, 8.121, 24.496], [2.358, 7.736, 19.387], [4.254, 9.55, 14.487], [0.944, 4.954, 14.47], [8.096, 6.261, 16.875], [3.511, 9.069, 16.932], [7.501, 7.096, 20.092], [9.635, 5.622, 16.62], [9.176, 4.575, 19.137], [2.898, 3.833, 16.567], [7.277, 9.899, 20.878], [7.018, 2.136, 17.344], [6.781, 0.971, 12.878], [0.531, 9.092, 17.165], [2.009, 8.897, 14.727], [9.927, 0.828, 16.876], [4.606, 4.162, 17.315], [4.463, 5.758, 17.892], [9.157, 9.86, 19.039], [6.585, 8.88, 14.446], [2.531, 2.156, 17.216], [1.952, 8.484, 16.297], [7.502, -0.061, 14.062], [6.024, 2.568, 11.028], [7.265, 6.476, 15.34], [6.008, 0.817, 17.058], [5.378, 0.066, 18.909]]}, "run_times": ["melt and quench of 2 cells with the learned potential PET-MAD, 64 runs (169 atoms): 3,159 to 12,857 s each on 4 vCPUs (AMD EPYC, Intel Xeon).", "r²SCAN relaxation, 128 runs (169 atoms): 112 to 1,063 s each on 16 vCPUs (AMD EPYC, Intel Xeon).", "HSE06 single point, 4 runs (169 atoms): 953 to 1,256 s each on 16 vCPUs (AMD EPYC, Intel Xeon)."]}